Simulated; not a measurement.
{"formula": "Cd2RhO4", "space_group": "Pbam", "property": "magnetic ground state among collinear orders", "method": {"name": "r²SCAN", "program": "dft", "known_error": "On oxides and halides that come out as metals without a U in our tests, it told rightly whether a magnet has a net moment or is an antiferromagnet in 25 of 44, and gave moments to 32 of 38 that have no magnetic order. Its competing phases and elements may have used any of our builds. Put on one zero, their energies agreed within 0.13 meV per atom in nine of ten, but about one magnetic run in fifty ended in another state."}, "notes": ["The moments are spins alone, and a site's is that within a sphere whose radius is about 0.4 of its atom's shortest bond. That holds only a third to three quarters of a 4d or 5d ion's spin.", "A label such as O1 counts that element's sites, in the structure's order.", "Without a U, r²SCAN can turn an insulating oxide or halide with moments into a metal.", "r²SCAN can give a metal moments that are too large, or that the real one lacks, and can choose the wrong order."], "caution": "Some of these results are doubtful; see the notes after them.", "values": {"magnetic_order": "ferromagnetic", "kind_of_order_is_decided_in_this_method": true, "net_moment_μB_per_formula_unit": 1.0, "magnetisation_T": 0.14, "site_moments_μB": {"Rh": 0.49, "O1": 0.08, "O2": 0.09}, "spin_polarisation_at_fermi_level_percent": -100, "whole_band_gap_of_the_insulating_spin_eV": 1.46, "list_of_orders": [{"order": "parallel spins", "energy_meV_per_magnetic_atom": 0}, {"order": "spins opposed in none of the Rh–Rh pairs at 3.12 Å, none at 5.52 Å and half at 5.61 Å", "energy_meV_per_magnetic_atom": 16.7}, {"order": "spins opposed in none of the Rh–Rh pairs at 3.12 Å, all at 5.52 Å and half at 5.61 Å", "energy_meV_per_magnetic_atom": 24}, {"order": "spins opposed in half of the Rh–Rh pairs at 3.12 Å, none at 5.52 Å and none at 5.61 Å", "energy_meV_per_magnetic_atom": 32}, {"order": "spins opposed in all of the Rh–Rh pairs at 3.12 Å, none at 5.52 Å and none at 5.61 Å", "energy_meV_per_magnetic_atom": 50}]}, "structure": {"cell": {"a": 5.52, "b": 9.777, "c": 3.12}, "sites": [["Cd", "4g", 0.0559, 0.3238, 0], ["Rh", "2b", 0, 0, 0.5], ["O", "4g", 0.2209, 0.0407, 0], ["O", "4h", 0.1379, 0.8121, 0.5]], "relaxed_in": "r²SCAN", "starting_structure": "a calculated one from the Open Quantum Materials Database"}, "ground_state": {"method": "r²SCAN", "program": "dft", "energy_above_hull_meV_per_atom": 32}, "notes_on_the_results": {"notes": ["By their coarse meshes of k-points, the list's energies can be several meV off.", "The polarisation is averaged over about 0.1 eV, and is negative since it favours the minority spin.", "This is the lowest state found from 11 collinear starts. The list's distances and energies, per Rh, are from rougher runs with fewer k-points, on the structure relaxed from parallel spins. With the two compared states relaxed and with the full k-points, the best other state of short period (spins opposed in none of the pairs at 3.12 Å, none at 5.52 Å and all at 5.61 Å) lies 32 meV per Rh higher. An order that turns over less often, as with two layers up and two down, or unevenly, as with one spin in four, lies closer to parallel spins, at +14.9 meV per Rh with the full k-points, but isn't counted as the best other state. At least one more order whose period is longer than the shortest in its direction lies closer too, and isn't counted either. The list leaves out further states, from +36 up.", "It is a half-metal, with its gap in the majority spin.", "The ground state leaves out spin–orbit coupling, which is strong on Rh, and can change or remove the moments, and with them the order and any gap."]}}